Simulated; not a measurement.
{"reaction": "ZnMe(OCH2CF3) → ZnMe + OCH2CF3", "what": "Loss of OCH2CF3 from methyl(2,2,2-trifluoroethoxo)zinc as a radical, in the gas", "ligands": {"Me": "methyl", "OCH2CF3": "2,2,2-trifluoroethoxo"}, "about": "Each species is calculated as one uncharged molecule in vacuum, in its lowest form found, whatever its form in a real solid, liquid or vapour. Molecules are chosen to fill series, and some have never been made.", "series": ["Loss of X from ZnMeX as a radical, in the gas"], "method": {"program": "The DFT code, in Gaussian basis sets, with all electrons and scalar relativity (X2C).", "structures": "Shapes, conformers and spins were searched with the learned potential OrbMol-v2. The lowest few of each spin were then relaxed in PBE0-D3(BJ), which also gave the harmonic vibrations. That used x2c-TZVPPall on C and H, and the energies' basis on other atoms.", "energies": "Single points on those structures, each with a search for lower electronic states, in x2c-TZVPPall (quadruple zeta from K on) with added diffuse functions, and with no counterpoise correction. Open shells are unrestricted, and so is a singlet where that lowers it. Each species has the spin that is lowest in ωB97M-V, which is the main method. ωB97M(2) is a double hybrid.", "CCSD(T)": "On restricted Hartree–Fock orbitals, in x2c-TZVPPall, plus MP2's change on going to x2c-QZVPPall with added diffuse functions. Hf to Hg instead have cc-pwCVTZ-PP and cc-pwCVQZ-PP, with core potentials. The valence is correlated, with any shells just under it, and the rest is frozen. It isn't extrapolated to a complete basis.", "thermal_terms": "An ideal gas at 1 bar, of rigid rotors with PBE0-D3(BJ)'s unscaled harmonic vibrations. The entropy of modes under about 100 cm⁻¹ is damped by Grimme's formula. Only one conformer counts, so entropies and free energies of floppy molecules are rough. All the methods share these terms, and the spin–orbit shift.", "charges_and_bond_orders": "Intrinsic charges and spin populations come from the DFT code's own form of intrinsic atomic orbitals, and bond orders are Wiberg–Mayer indices in similar orbitals.", "spin_orbit_coupling": "Only degenerate radicals' first-order lowering is counted, from their PBE0 orbitals, or for a free atom from the DFT code's built-in PBE atom."}, "check_against_measurements": "This reaction counts as unchecked, as the check had too few cases like it. On 36 measured main-group bond enthalpies (nearly all to H, halogens or alkyls, and none of them to Ga or In), ωB97M-V is off by a mean of 10 kJ/mol (3.1%), and passes the marks that were set beforehand.", "check_of_the_search": "Of 139 random reactions that were searched again, with 2.5 times the effort and other random starts, 0 of 263 species and 2 of 32 saddles came out over 4 kJ/mol lower. The largest fall in a barrier was 41 kJ/mol (13%). The reaction enthalpies moved by a mean of 0.1 kJ/mol (0.04%). That leaves out 1 whose repeat hadn't ended.", "products_less_reactants": {"enthalpy_at_298_K_kJ_per_mol": {"ωB97M-V": 387.1, "PBE0-D3(BJ)": 367.6, "r²SCAN-D4": 370.6, "ωB97M(2)": 397.5, "CCSD(T)": 410.1}, "agreement": "The 5 values agree on its sign. They span 42 kJ/mol, or 11% of ωB97M-V's.", "its_parts_kJ_per_mol": {"ωB97M-V electronic energy": 401.3, "spin–orbit shift": 0.0, "PBE0-D3(BJ) zero-point energy": -14.6, "heating to 298 K": 0.5}, "PBE0-D3(BJ)_entropy_at_298_K_J_per_mol_K": 155, "ωB97M-V_Gibbs_energy_at_1_bar_kJ_per_mol": {"298 K": 341, "500 K": 306, "700 K": 272}, "D3(BJ)_dispersion's_part_of_PBE0's_value_kJ_per_mol": 6.3}, "the_broken_bond_in_PBE0-D3(BJ)": {"ligand": "OCH2CF3", "distances_Å": {"Zn–O": 1.786}, "bond_order": 0.35, "relaxed_force_constant_N_per_m": 306, "ligand's_intrinsic_charge_e": -0.77, "ligand's_Bader_charge_e": -0.69, "electronic_energy_to_part_the_unrelaxed_fragments_kJ_per_mol": 392, "their_relaxation_afterwards_kJ_per_mol": {"the rest": -5, "the ligand": -6}}, "ceilings_on_the_rate": {"method": "A rough ceiling, as no path was searched: the equilibrium constant, times the rate at which the two products would rejoin if every collision of hard spheres 5 Å across did so, and at most kT/h. A barrier to rejoining, a change of spin or the need to line up makes the real rate lower, perhaps by powers of ten. It's the forward rate alone, in the high-pressure limit, so a small molecule at a reactor's pressure can be far slower, and a surface far faster. The rates aren't checked against measurements, and an error of 10 kJ/mol changes one 8-fold at 300 °C. The methods share their entropies, whose error can be tenfold too, and isn't in the spread.", "200 °C": {"log10_of_the_rate_per_s": {"ωB97M-V": -24.6, "PBE0-D3(BJ)": -22.4, "r²SCAN-D4": -22.8, "ωB97M(2)": -25.7, "CCSD(T)": -27.1}, "spread_across_methods_in_powers_of_ten": 4.7, "in_ωB97M-V": {"set_by": "the products' parting", "ΔH_kJ_per_mol": 386, "log10_of_the_prefactor_of_exp(−ΔH/RT)_per_s": 18.0}}, "300 °C": {"log10_of_the_rate_per_s": {"ωB97M-V": -17.1, "PBE0-D3(BJ)": -15.3, "r²SCAN-D4": -15.6, "ωB97M(2)": -18.0, "CCSD(T)": -19.2}, "spread_across_methods_in_powers_of_ten": 3.9, "in_ωB97M-V": {"set_by": "the products' parting", "ΔH_kJ_per_mol": 385, "log10_of_the_prefactor_of_exp(−ΔH/RT)_per_s": 18.0}}, "400 °C": {"log10_of_the_rate_per_s": {"ωB97M-V": -11.8, "PBE0-D3(BJ)": -10.3, "r²SCAN-D4": -10.5, "ωB97M(2)": -12.6, "CCSD(T)": -13.6}, "spread_across_methods_in_powers_of_ten": 3.3, "in_ωB97M-V": {"set_by": "the products' parting", "ΔH_kJ_per_mol": 384, "log10_of_the_prefactor_of_exp(−ΔH/RT)_per_s": 18.0}}}, "species": [{"species": "ZnMe(OCH2CF3)", "name": "methyl(2,2,2-trifluoroethoxo)zinc", "formula": "C3H5F3OZn", "spin": "singlet", "starts_relaxed": {"by the learned potential": 32, "by DFT, until clearly higher": 3}, "in_PBE0-D3(BJ)": {"bonds_to_the_centre": [{"ligand": "Me", "count": 1, "distances_Å": {"Zn–C": 1.902}, "bond_order": 0.69, "relaxed_force_constant_N_per_m": 247, "ligand's_intrinsic_charge_e": -0.51}, {"ligand": "OCH2CF3", "count": 1, "distances_Å": {"Zn–O": 1.786}, "bond_order": 0.35, "relaxed_force_constant_N_per_m": 306, "ligand's_intrinsic_charge_e": -0.77}], "angles_degrees": {"C–Zn–O": [174]}, "centre's_charge_e": {"intrinsic": 1.28, "Bader": 1.01}, "dipole_moment_D": 1.83, "highest_filled_level_eV": -7.88, "orbital_gap_eV": 7.29, "zero_point_energy_kJ_per_mol": 217.4, "entropy_at_298_K_J_per_mol_K": 422, "strongest_harmonic_infrared_bands_[cm⁻¹,km/mol]": [[1168, 161], [1204, 374], [1219, 100], [1291, 96], [1315, 90]], "atoms_Å": "Zn 0.000 0.000 0.000; C 0.371 -1.852 0.226; H -0.309 -2.289 0.959; H 0.254 -2.388 -0.716; H 1.393 -1.992 0.580; F 1.584 2.980 1.312; C 0.319 2.746 1.670; F -0.035 3.681 2.556; F 0.320 1.557 2.321; C -0.630 2.714 0.489; O -0.344 1.705 -0.403; H -0.546 3.691 0.000; H -1.641 2.645 0.917"}}, {"species": "ZnMe", "name": "methylzinc", "formula": "CH3Zn", "spin": "doublet", "⟨S²⟩_in_ωB97M-V": 0.756, "starts_relaxed": {"by the learned potential": 16, "by DFT, until clearly higher": 3}, "in_PBE0-D3(BJ)": {"bonds_to_the_centre": [{"ligand": "Me", "count": 1, "distances_Å": {"Zn–C": 2.005}, "bond_order": 0.64, "relaxed_force_constant_N_per_m": 138, "ligand's_intrinsic_charge_e": -0.57}], "centre's_charge_e": {"intrinsic": 0.57, "Bader": 0.32}, "centre's_intrinsic_spin_population": 0.57, "dipole_moment_D": 0.25, "highest_filled_level_eV": -5.12, "orbital_gap_eV": 2.98, "zero_point_energy_kJ_per_mol": 89.6, "entropy_at_298_K_J_per_mol_K": 254, "strongest_harmonic_infrared_bands_[cm⁻¹,km/mol]": [[452, 9], [1099, 5], [1432, 8], [3048, 14], [3156, 14]], "atoms_Å": "Zn 0.000 0.000 0.000; C -0.576 1.167 -1.526; H -1.552 1.592 -1.293; H -0.636 0.559 -2.429; H 0.159 1.962 -1.656"}}, {"species": "OCH2CF3", "name": "2,2,2-trifluoroethoxyl radical", "formula": "C2H2F3O", "smiles": "[O]CC(F)(F)F", "spin": "doublet", "⟨S²⟩_in_ωB97M-V": 0.754}], "run_times": ["search over shapes, conformers and spins, with the learned potential OrbMol-v2, 3 runs (5 to 13 atoms): 18 to 71 s each on 4 vCPUs (AMD EPYC, Intel Xeon).", "PBE0-D3(BJ) relaxations and vibrations, in the DFT code (13 atoms): 294 s on 8 vCPUs (AMD EPYC).", "single points in four functionals, with PBE0's charges and bond orders, in the DFT code (13 atoms): 95 s on 8 vCPUs (AMD EPYC).", "PBE0-D3(BJ) relaxations and vibrations, in the DFT code, 2 runs (5 to 8 atoms): 45 to 200 s each on 4 vCPUs (AMD EPYC).", "single points in four functionals, with PBE0's charges and bond orders, in the DFT code, 2 runs (5 to 8 atoms): 32 to 88 s each on 4 vCPUs (AMD EPYC).", "CCSD(T) in a triple-zeta basis, and MP2 in a quadruple-zeta one, in the DFT code (13 atoms): 340 s on 16 vCPUs (AMD EPYC).", "CCSD(T) in a triple-zeta basis, and MP2 in a quadruple-zeta one, in the DFT code (5 atoms): 20 s on 4 vCPUs (AMD EPYC).", "CCSD(T) in a triple-zeta basis, and MP2 in a quadruple-zeta one, in the DFT code (8 atoms): 290 s on 8 vCPUs (AMD EPYC).", "PBE0-D3(BJ) single points of the two unrelaxed fragments, in the DFT code (8 atoms): 12 s on 4 vCPUs (AMD EPYC)."]}